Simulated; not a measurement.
{"property": "migration barrier, by several methods", "host": "ZnTe", "host_structure": "zinc-blende", "defect": "interstitial Mn", "charge": 2, "unpaired_electrons": 5, "definition": "The highest point of the lowest path that was found on which the guest can travel without end in at least one direction, counted from the defect's lowest form (a form is a relaxed local minimum), at a fixed charge and spin. As for diffusion in equilibrium, the path needn't pass through that form, though a guest that starts there has to get out of it first. The guest may take a host atom's site while that atom stays beside it (within 3.3 Å for the lowest form, unless the path has a lower one, and about 4.7 Å on the way, or 0.3 Å more in the larger cell). It leaves out the energy to form the defect, and any trapping at others. That path is r²SCAN's, for travel in all three dimensions. A rough first look in r²SCAN tried the charges +3, +2, +1 and 0, and set aside +3, for which it had no lowest form that held its carriers. This one was taken as the lowest of the rest over part of the gap. It needn't be the stable one at a given Fermi level.", "in_every_method": "The structures are r²SCAN's, in fixed supercells on the host's r²SCAN lattice, and the other methods' values are at those. A method shares the doubts of those that it builds on. There is no zero-point, thermal or spin–orbit term, and the two functionals have no added dispersion term. The number of unpaired electrons is held. A charged cell has a uniform background, and no correction, which would nearly cancel in a barrier.", "check_against_measurements": "Only the two functionals were set against measurements of anything like this defect. The search can miss a lower form or path, which no later method would mend, and a measured barrier can include trapping or be along a harder direction.", "methods": [{"method": "r²SCAN", "program": "dft", "how": "Plane-wave PAW DFT, on the host's r²SCAN lattice, with the supercell fixed and all atoms free. Forms were relaxed from many starts and joined by climbing-image elastic bands, in r²SCAN at 420 eV, in 64 sites with 2×2×2 k-points. The search then went on from its low forms and hops in 128 sites with one mean-value k-point. In all it took 55 relaxations and 19 bands in r²SCAN. r²SCAN's barrier is from single points on the deciding structures, at 520 eV with 2×2×2 k-points. Those runs were made earlier, and aren't among the times below.", "known_error": "It missed 10 loosely measured barriers of interstitials, most in nitrides, by 0.43 eV on average (at worst 1.15 too low).", "barrier_eV": 0.5}, {"method": "HSE06", "program": "dft", "how": "r²SCAN's value, plus the change from r²SCAN to HSE06 in self-consistent single points, in 64 sites at 520 eV with 2×2×2 k-points.", "known_error": "With its own structures it did about as well as r²SCAN on those.", "barrier_eV": 0.56}, {"method": "RPA+ on r²SCAN's orbitals", "program": "dft", "how": "r²SCAN's value, plus the change from r²SCAN to exact exchange with random-phase correlation and a local short-range correction, evaluated once on r²SCAN's orbitals. That is for the whole cell of 64 sites at 500 eV, without the cores' correlation, at the one k-point (½, ½, 0).", "known_error": "It wasn't checked on this sort of defect, and was no nearer than r²SCAN to other guests' measured barriers. Another k-point moved its change by up to 0.24 eV in a test with a small gap, and by 0.03 or less in four others.", "barrier_eV": 0.57, "each_run_with_its_scf": ["112.7 minutes on 60 vCPUs, with 40 GiB", "64.3 minutes on 60 vCPUs, with 40 GiB"]}, {"method": "RPA+ on HSE06's orbitals", "program": "dft", "how": "HSE06's value, plus the change from HSE06 to exact exchange with random-phase correlation and a local short-range correction, evaluated once on HSE06's orbitals. That is for the whole cell of 64 sites at 500 eV, without the cores' correlation, at the one k-point (½, ½, 0).", "known_error": "It wasn't checked on this sort of defect, and was no nearer than r²SCAN to other guests' measured barriers. Other k-points moved its change by up to 0.05 eV in five hops in Si and Ge.", "barrier_eV": 0.58, "each_run_with_its_scf": ["109.9 minutes on 60 vCPUs, with 58 GiB", "97.1 minutes on 60 vCPUs, with 58 GiB"]}, {"method": "CCSD(T) embedded in RPA+", "program": "dft", "how": "The value in RPA+ on HSE06's orbitals, plus the change when coupled cluster with singles, doubles and perturbative triples replaces it for a region around the defect, in the same cell and at the same k-point. It keeps about 8 to 11 virtual natural orbitals for each occupied one, with an MP2 correction for more. The rest of the crystal stays in RPA+.", "known_error": "It wasn't checked on this sort of defect, and was no nearer than r²SCAN to other guests' measured barriers. A larger region or more virtual orbitals moved it by up to 0.03 eV in five simple closed-shell hops.", "why_null": "It wasn't run, since a region of whole shells, with all the nearest neighbours of the atoms that change, would have over about 33 occupied orbitals, the limit that was set for these machines' memory.", "barrier_eV": null}], "structures": {"about": "r²SCAN's places in the smaller cell, in Å, of the atoms near the change, at the minimum and then at the saddle, where like atoms are paired by nearness. The saddle needn't lie beside the minimum, so the arrows needn't show a single hop, and an atom's periodic image may be nearer to the guest than the place that is shown.", "unit_cell_ang": [[6.114, 0.0, 0.0], [0.0, 6.114, 0.0], [0.0, 0.0, 6.114]], "supercell_ang": [[0.0, 0.0, 12.228], [12.228, 0.0, 0.0], [0.0, 12.228, 0.0]], "atoms": ["Mn 0.00 0.00 0.00 → 0.68 -0.68 0.69", "Te 1.55 1.58 1.57 → 1.56 1.65 1.57", "Te -1.58 -1.56 1.56 → -1.65 -1.56 1.57", "Te 1.56 -1.56 -1.57 → 1.56 -1.56 -1.64", "Te -1.57 1.57 -1.56 → -1.52 1.52 -1.51", "Zn -0.01 -3.14 0.00 → -0.07 -3.23 -0.06", "Zn -0.02 0.01 3.15 → -0.07 0.07 3.24", "Zn 3.14 0.01 0.00 → 3.23 0.07 -0.06", "Zn -0.01 0.00 -3.15 → -0.04 0.04 -3.12", "Zn -0.01 3.16 0.00 → -0.04 3.12 -0.03", "Zn -3.17 0.01 0.00 → -3.13 0.04 -0.03"]}, "run_times": ["r²SCAN single point, in the DFT code, 2 runs (65 atoms): 72 to 74 s each on 16 vCPUs (AMD EPYC).", "HSE06 single point, in the DFT code, 2 runs (65 atoms): 541 to 564 s each on 16 vCPUs (AMD EPYC).", "RPA+ single point on r²SCAN's orbitals, in the DFT code, 2 runs (65 atoms): 3,862 to 6,764 s each on 60 vCPUs (Intel Xeon).", "RPA+ single point on HSE06's orbitals, in the DFT code, 2 runs (65 atoms): 5,826 to 6,598 s each on 60 vCPUs (Intel Xeon)."]}